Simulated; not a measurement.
{"formula": "Ba4LaRu3O12", "space_group": "Cm", "property": "refractive index and optical absorption", "method": {"name": "r²SCAN by independent particles, moved to HSE06's gap, without excitons, local fields, phonons or spin–orbit coupling", "program": "dft", "known_error": "We have no test on magnets, and in our tests on 54 other crystals with direct gaps over 1.2 eV, it missed the refractive index measured below the gap by 3% on average."}, "notes": ["The onsets share the error of HSE06's gap. In our one test on a magnet of a 4d or 5d metal HSE06's gap was about 2 eV wider than the measured one, and in 44 magnetic insulators of 3d metals it missed by 0.7 eV on average.", "The remaining notes are on the crystal's structure and ground state.", "The crystal's structure is within 0.1 Å of space group C2/m.", "r²SCAN can choose the wrong magnetic order, or give one to a crystal that really has none."], "caution": "Some of these results are doubtful; see the notes after them.", "structure": {"cell": {"a": 10.336, "b": 5.917, "c": 10.476, "beta": 107.95}, "sites": [["Ba", "2a", 0, 0, 0], ["Ba", "2a", 0.1516, 0, 0.4366], ["Ba", "2a", 0.4089, 0, 0.2294], ["Ba", "2a", 0.5641, 0, 0.6689], ["La", "2a", 0.2819, 0, 0.8345], ["Ru", "2a", 0.6879, 0, 0.0814], ["Ru", "2a", 0.7809, 0, 0.333], ["Ru", "2a", 0.8761, 0, 0.5871], ["O", "2a", 0.0688, 0, 0.6703], ["O", "2a", 0.4951, 0, 0.9989], ["O", "2a", 0.6772, 0, 0.4716], ["O", "2a", 0.8869, 0, 0.1966], ["O", "4b", 0.1625, 0.2635, 0.2163], ["O", "4b", 0.217, 0.2687, 0.9659], ["O", "4b", 0.3473, 0.2685, 0.7018], ["O", "4b", 0.402, 0.2685, 0.4513]], "relaxed_in": "r²SCAN", "starting_structure": "a guess, made by putting other elements into another crystal's structure, and relaxing or resizing it with learned potentials"}, "values": {"refractive_index_at_long_wavelengths": 2.46, "electronic_permittivity": 6.06, "refractive_index_at_589_nm": 3.24, "refractive_index_at_589_nm_by_polarisation": {"along a": 2.57, "along b": 2.56, "perpendicular to the ab plane": 4.3}, "birefringence_at_long_wavelengths": 0.557, "birefringence_at_589_nm": 1.744, "abbe_number": null, "onset_of_direct_absorption_at_1_per_μm_eV": 1.71, "onset_above_band_gap_eV": 0.07, "onset_of_direct_absorption_at_10_per_μm_eV": 1.78, "direct_absorption_at_589_nm_per_μm": 14, "efficiency_of_an_ideal_solar_cell_0.5_μm_thick_by_direct_absorption_percent": 26.9}, "ground_state": {"method": "r²SCAN", "program": "dft", "energy_above_hull_meV_per_atom": 5, "magnetic_order": "antiferromagnetic", "kind_of_order_is_decided_in_this_method": false}, "notes_on_the_results": {"notes": ["Every transition is moved up by 1.18 eV, which makes the least direct gap 1.65 eV, as in HSE06. That is also its band gap, to within 0.02 eV.", "The transition across r²SCAN's least direct gap is forbidden or nearly so: its Kane energy 2|p|²/m is under 0.01 eV. No transition at that point up to 3.0 eV higher has a mean Kane energy of 1 eV.", "The polarisations' onsets lie close together: their spread, from where one reaches 1 per μm to where all do, is 0.07 eV.", "Up to 9 eV, the mean ε₂, smoothed by 0.1 eV, has 6 peaks, of which the lowest in energy and the most prominent are 3.1 at 2.2 eV, 6.1 at 2.6 eV, 3.1 at 4.6 eV and 7.0 at 6.6 eV.", "Light of 589 nm lies above the direct gap, so the index there is the real part of a complex one, which we haven't tested and which can change fast with the wavelength. The mean index rises by 1.1440 from 656 to 486 nm, for an Abbe number of 1.9, which doesn't count, since the crystal absorbs at or near those wavelengths.", "Sunlight (AM1.5G) offers 24.4 mA/cm² above the band gap of 1.64 eV, of which a film 500 nm thick on a mirror, with no reflection at its front, absorbs 21.8. With only the radiative loss of a perfect absorber with that gap, a film's efficiency would be 26.9%. That is as uncertain as the absorption near the edge.", "The shift exceeds the gap that it corrects, so the strength of the absorption near the edge is uncertain. Where that absorption is strong, the index is uncertain too, even at long wavelengths. In a magnet one shift for all transitions is crude, and those within an ion's own shell, which colour many such crystals, are missing. r²SCAN misplaces the f levels of La, so the transitions from or to them are unreliable.", "HSE06 can hold up moments and open a false gap in a compound of a 4d or 5d metal that is really a metal, as many ruthenates and molybdates are.", "The remaining notes are on the crystal's structure and ground state.", "The crystal's relaxation began in space group R-3m with 20 atoms in the primitive cell, and didn't keep that symmetry.", "The magnetic order is undecided, since the lowest states are too close to rank with confidence.", "The gap depends on the order: in r²SCAN and on the same k-points, another state, with a net moment of 1.0 μB per formula unit, has a gap that is 0.07 eV narrower.", "Without a U, the gap in r²SCAN of a compound with moments on an open d shell can be several times too narrow.", "The ground state leaves out spin–orbit coupling, which is strong on Ru, and can change or remove the moments, and with them the order and any gap."]}, "run_times": {"this_property": ["HSE06 single point with band energies (40 atoms, 12 k-points, bands at 6 k-points, spin-polarised): 1.9 min on 32 vCPUs (Intel Xeon).", "r²SCAN single point with independent-particle optics (40 atoms, 72 k-points, 36-point k-mesh for the optics, 392 bands, k·p interpolation between the k-points, spin-polarised): 4.2 min on 16 vCPUs (AMD EPYC).", "r²SCAN single point with independent-particle optics (40 atoms, 72 k-points, 1 k-point for the optics, 141 empty bands, spin-polarised): 3.8 min on 16 vCPUs (AMD EPYC).", "Together these used 3.2 vCPU-hours."]}}